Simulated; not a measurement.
{"formula": "Bi4Ge3O12", "space_group": "I-43d", "property": "relaxed structure and ground state", "method": {"name": "PBE", "program": "VASP 6.6.1", "in_general": "The crystal is relaxed with density functional theory in VASP, a plane-wave PAW code, using PBE, a GGA functional, with spin. DFT starts from a learned potential's guess (PET-MAD or PET-OMat) where that lies near the starting structure, and from the starting structure too where the guess goes far. A few collinear magnetic orders are tried wherever a moment survives, and the relaxation keeps the starting symmetry unless such an order lowers it. All this is at 0 K, for perfectly ordered crystals, without zero-point energy, spin–orbit coupling, a Hubbard U or long-range dispersion forces. VASP gives the energies, forces and stresses, and our own optimiser moves the atoms and the cell, with the stress corrected for the finite cutoff.", "caveats": ["Spin–orbit coupling, which is left out, may narrow this gap. In our tests on 266 insulators with bismuth, pooled over methods from PBE and r²SCAN to hybrids and G₀W₀, it took 0.45 eV off the gap in the median, and up to 1.7."]}, "values": {"volume_Å3_per_atom": 16.13, "density_g_per_cm3": 6.75, "formation_energy_eV_per_atom": -1.46, "band_gap_eV": 3.51, "least_direct_gap_eV": 3.55, "magnetic_order": "none"}, "structure": {"cell": {"a": 10.702}, "sites": [["Bi", "16c", 0.0884, 0.0884, 0.0884], ["Ge", "12a", 0.375, 0, 0.25], ["O", "48e", 0.0402, 0.1243, 0.6798]], "relaxed_in": "PBE", "starting_structure": "a measured one from the Crystallography Open Database", "before_relaxation": {"space_group": "I-43d", "cell": {"a": 10.524}, "sites": [["Bi", "16c", 0.0875, 0.0875, 0.0875], ["Ge", "12a", 0.375, 0, 0.25], ["O", "48e", 0.0377, 0.1233, 0.6805]]}}, "measured": ["Measured at an unlisted temperature: a = 10.524 Å (Kristallografiya 35, 361, 1990; COD 1536787). The relaxed volume is 5.2% larger. In the measured cell, the relaxed fractional coordinates put every atom within 0.03 Å of its measured place."], "notes_on_the_results": {"notes": ["Relaxed Bi₄Ge₃O₁₂: space group I-43d, 38 atoms in the primitive cell, 16.13 Å³ per atom, 6.75 g/cm³", "Neighbours: Bi has 6 O (3 at 2.20 and 3 at 2.64 Å). Ge has 4 O at 1.78 Å [GeO₄ tetrahedron, angles 105 to 119°]. O has 1 Ge at 1.78 Å and 2 Bi at 2.20 and 2.64 Å. The shortest Bi–Ge distance is 3.65 Å and Bi–Bi 3.94 Å.", "Formation energy: −1.460 eV per atom, from rhombohedral Bi (space group R-3m), Ge (space group Fd-3m) and O₂ molecules.", "Magnetism: no moments survive from a start with parallel spins.", "Band gap (PBE): 3.51 eV, indirect, from H to a point near k = (0.5, 0, 0). At their nearest, the two edges' k-points lie 0.29 Å⁻¹ apart. The least direct gap is 3.55 eV, at a point near k = (0.8, 0, 0). Spin–orbit coupling, which is left out, may narrow this gap. In our tests on 266 insulators with bismuth, pooled over methods from PBE and r²SCAN to hybrids and G₀W₀, it took 0.45 eV off the gap in the median, and up to 1.7. Here k is in the reciprocal axes of the conventional cell."]}, "run_times": {"this_calculation": ["The learned potential PET-MAD, first guess at the structure, which DFT may not use (38 atoms): 11 s on 4 vCPUs (AMD EPYC).", "VASP, PBE single point, 2 runs (38 atoms): 2.1 min (2×2×2 k-mesh, spin-polarised, light settings) and 5.8 min (32 k-points) on 32 vCPUs.", "The learned potential PET-OMat, finite-difference Hessian to precondition DFT's relaxation (38 atoms): 11 s on 4 vCPUs (AMD EPYC).", "VASP, PBE relaxation (38 atoms, 2×2×2 k-mesh, 4 steps): 5.7 min on 32 vCPUs (AMD EPYC).", "VASP, PBE single point with band energies (38 atoms, 3×3×3 k-mesh, bands at 39 k-points): 13 min on 32 vCPUs (AMD EPYC).", "Together these used 14 vCPU-hours."]}}